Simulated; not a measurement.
{"formula": "NiTiO3", "space_group": "R3c", "property": "dielectric response", "method": {"name": "r²SCAN+U (U = 2.4 eV on Ni and 1.4 eV on Ti) finite displacements for the vibrations and the Born charges, by forces and Berry phases, and HSE06 perturbation theory for the electronic permittivity, at 0 K, in its magnetic order", "program": "dft", "known_error": "In our tests of this method on magnetic insulators in which HSE06 gave a value, most of them with a U, the electronic permittivity was typically 5% from the measured one (12 crystals, whose mean errors reached 10%), and the static one typically 7% (15, many measured at room temperature, whose mean errors reached 21%)."}, "notes": ["Perturbation theory here doesn't take r²SCAN with spin, so the electronic permittivity is HSE06's, on the same structure.", "The indices and the reflectance, at normal incidence, hold well below the gap and above the vibrations, and the polarisability is by Clausius and Mossotti's relation. A single permittivity is a mean over directions, and the single index and the reflectance follow from the mean electronic permittivity. The principal indices are listed lowest first, and the birefringence is their spread.", "Tensors have x along a and y in the plane of a and b, and a Born tensor is that of the atom at its site's listed position, with a row for each direction of the field.", "The listed frequencies are harmonic, at Γ and transverse, with each degenerate set given once. Stability away from Γ wasn't calculated.", "The static permittivity is for a cell that keeps its shape, so it leaves out any part from a piezoelectric strain.", "The remaining notes are on the crystal's structure and ground state.", "In our tests on oxides of divalent Mn or Ni, the gap in r²SCAN with a U was mostly too narrow, by up to 1.8 eV.", "r²SCAN+U can choose the wrong magnetic order, or give one to a crystal that really has none."], "caution": "The crystal's structure or ground state is in some doubt; see the notes after the results.", "values": {"static_permittivity": 21.6, "electronic_permittivity": 5.19, "ionic_permittivity": 16.4, "refractive_index": 2.28, "principal_refractive_indices": [2.187, 2.323, 2.323], "birefringence": 0.136, "reflectance_below_the_gap": 0.152, "electronic_polarisability_Å3_per_formula_unit": 7.03, "static_permittivity_tensor": [[24.2, 0, 0], [0, 24.2, 0], [0, 0, 16.4]], "electronic_permittivity_tensor": [[5.39, 0, 0], [0, 5.39, 0], [0, 0, 4.78]], "born_charges_e": [{"site": "Ni", "mean": 2.03, "tensor": [[2.08, 0.24, 0], [-0.24, 2.08, 0], [0, 0, 1.92]]}, {"site": "Ti", "mean": 5.57, "tensor": [[5.93, 0.74, 0], [-0.74, 5.93, 0], [0, 0, 4.85]]}, {"site": "O", "mean": -2.53, "tensor": [[-1.88, 0.34, 0.46], [0.28, -3.47, -1.09], [0.41, -0.97, -2.26]]}], "infrared_active_frequencies_cm-1": [217, 237, 247, 277, 309, 310, 339, 391, 432, 441, 571, 589, 611], "permittivity_that_each_adds": [2.45, 0.09, 1.62, 1.22, 0.0, 2.84, 2.77, 2.43, 0.76, 0.28, 1.18, 0.65, 0.14], "other_optical_frequencies_cm-1": [197, 375, 409, 534, 774], "highest_polar_longitudinal_frequency_cm-1": 802}, "measured": ["Measured on TiNiO3 (R-3): highest zone-centre phonon 705 cm⁻¹ (powder, Raman spectroscopy).", "Measured on NiTiO3 (R-3): static permittivity 18 (ceramic)."], "structure": {"cell": {"a": 5.035, "c": 13.815}, "sites": [["Ni", "6a", 0, 0, 0], ["Ti", "6a", 0, 0, 0.2076], ["O", "18b", 0.0374, 0.3465, 0.2683]], "relaxed_in": "r²SCAN+U (U = 2.4 eV on Ni and 1.4 eV on Ti)", "starting_structure": "a calculated one from the Alexandria database"}, "ground_state": {"method": "r²SCAN+U", "program": "dft", "energy_above_hull_meV_per_atom": 10, "magnetic_order": "antiferromagnetic"}, "notes_on_the_results": {"notes": ["Of the 16.4 that the ions add to the mean permittivity, 2.84 comes from the vibration at 310 cm⁻¹ (kinetic energy 76% O and 18% Ti), 2.77 from that at 339 cm⁻¹ (88% O) and 2.45 from that at 217 cm⁻¹ (74% Ni and 20% Ti). The polar vibrations' mean frequency, weighted by what each adds and taken over inverse squares, is 305 cm⁻¹.", "The lowest optical vibration's kinetic energy is 83% Ni and 16% Ti, and the highest one's 97% O.", "For comparison, the crystal was relaxed again and calculated wholly in PBEsol, with a U of 6.2 eV on Ni. Its volume there is 0.6% smaller. That gives a mean electronic permittivity of 6.06 and a static one of 23.3, with the lowest vibration at 194 cm⁻¹. That relaxation, and any run in PBEsol with phonons or Berry phases, count in this record's times, but not in its values.", "The remaining notes are on the crystal's structure and ground state.", "The crystal lies 10 meV per atom above another structure of this formula, a measured one (COD 9007389) in space group R-3."]}, "run_times": {"this_property": ["r²SCAN+U finite-difference Γ-point phonons with their ground state (10 atoms, 108 k-points, spin-polarised): 6.8 min on 16 vCPUs (AMD EPYC).", "r²SCAN+U single point with Berry-phase polarisation, 11 runs (10 atoms, 5×5×5 k-mesh, spin-polarised): 42 s to 1.7 min each on 4 vCPUs (AMD EPYC), summing to 17 min.", "HSE06 single point (10 atoms, 3×3×3 k-mesh, spin-polarised): 13 s on 16 vCPUs (AMD EPYC).", "HSE06 DFPT permittivity and Born charges with their ground state (10 atoms, 3×3×3 k-mesh, spin-polarised): 3.6 min on 16 vCPUs (AMD EPYC).", "PBEsol+U single point, 2 runs (10 atoms, spin-polarised): 10 s (108 k-points) and 19 s (432 k-points) on 4 vCPUs (AMD EPYC).", "PBEsol+U relaxation (10 atoms, 108 k-points, spin-polarised, 5 steps): 14 s on 4 vCPUs (AMD EPYC).", "PBEsol+U single point with band energies (10 atoms, 432 k-points, bands at 91 k-points, spin-polarised): 11 s on 16 vCPUs (AMD EPYC).", "PBEsol+U single point with band energies, 2 runs (10 atoms, 432 k-points, spin-polarised): 25 s (bands at 60 k-points) and 26 s (bands at 77 k-points) on 4 vCPUs (AMD EPYC).", "PBEsol+U DFPT Γ-point phonons, permittivity and Born charges with their ground state (10 atoms, 162 k-points, spin-polarised): 3.5 min on 16 vCPUs (AMD EPYC).", "Together these used 5.0 vCPU-hours."]}}